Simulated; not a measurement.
{"formula": "Y3Mn2Ni7", "space_group": "R-3m", "property": "magnetic ground state among collinear orders", "method": {"name": "r²SCAN", "program": "dft", "known_error": "On metals of V to Ni other than oxides and halides in our tests, it told rightly whether a magnet has a net moment or is an antiferromagnet in 82 of 96, made strong magnets' net moments 14% too large on average, and gave moments to 13 of 22 that have no magnetic order. Its competing phases and elements may have used any of our builds. Put on one zero, their energies agreed within 0.13 meV per atom in nine of ten, but about one magnetic run in fifty ended in another state."}, "notes": ["The moments are spins alone, and a site's is that within a sphere whose radius is about 0.4 of its atom's shortest bond.", "A label such as Y1 counts that element's sites, in the structure's order.", "Plain r²SCAN's moments in the antiferromagnetic metals that we tested were about right where the measured ones are large, but 1 to 2 μB too high where those are about 2 μB or less. Plain r²SCAN also gives moments, small or large, to many metals that have no magnetic order."], "caution": "Some of these results are doubtful; see the notes after them.", "structure": {"cell": {"a": 5.076, "c": 24.044}, "sites": [["Y", "3a", 0, 0, 0], ["Y", "6c", 0, 0, 0.1391], ["Mn", "6c", 0, 0, 0.3327], ["Ni", "3b", 0, 0, 0.5], ["Ni", "18h", 0.1657, 0.8343, 0.4159]], "relaxed_in": "r²SCAN", "starting_structure": "a calculated one from the Alexandria database"}, "values": {"magnetic_order": "antiferromagnetic", "kind_of_order_is_decided_in_this_method": true, "net_moment_μB_per_formula_unit": 0.0, "site_moments_μB": {"Y1": [0.11, -0.11], "Y2": [0.08, -0.08], "Mn": [3.49, -3.49], "Ni2": [0.37, -0.37]}, "list_of_orders": [{"order": "the ground state's order (spins opposed in none of the Mn–Mn pairs at 2.93 Å and all at 8.04 Å)", "energy_meV_per_magnetic_atom": -13.6}, {"order": "parallel spins", "energy_meV_per_magnetic_atom": 0}, {"order": "spins opposed in 1/3 of the Mn–Mn pairs at 2.93 Å and none at 8.04 Å", "energy_meV_per_magnetic_atom": 52}, {"order": "spins opposed in 1/3 of the Mn–Mn pairs at 2.93 Å and all at 8.04 Å", "energy_meV_per_magnetic_atom": 70}, {"order": "spins opposed in all of the Mn–Mn pairs at 2.93 Å and none at 8.04 Å", "energy_meV_per_magnetic_atom": 127}]}, "ground_state": {"method": "r²SCAN", "program": "dft", "energy_above_hull_meV_per_atom": 0}, "notes_on_the_results": {"notes": ["By their coarse meshes of k-points, the list's energies can be several meV off.", "Spins are parallel out to 7.75 Å, and opposed in all of the Mn–Mn pairs at 8.04 Å and in all at 8.51 Å. The spins form alternating (001) layers, 8.0 Å apart.", "This is the lowest state found from nine collinear starts. The list's distances and energies, per Mn, are from rougher runs with fewer k-points, on the structure relaxed from parallel spins. With the full k-points, and relaxed only where that promised a gain, this state lies 12.6 meV per Mn below parallel spins. Relaxing this order promised next to no gain, so its structure is the one to which the parallel start relaxed. The list leaves out further states, from +104 up."]}}